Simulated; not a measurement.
{"formula": "Sr3LaMn2Ti2O12", "space_group": "P1", "property": "magnetic ground state among collinear orders", "method": {"name": "r²SCAN+U (U = 1.7 eV on Mn and 1.4 eV on Ti)", "program": "dft", "known_error": "On oxides and halides with a U in our tests, it told rightly whether a magnet has a net moment or is an antiferromagnet in 158 of 184, missed measured ordered moments by 0.3 μB on average, and gave an order to 10 of 11 that really have none. Its competing phases and elements may have used any of our builds. Put on one zero, their energies agreed within 0.13 meV per atom in nine of ten, but about one magnetic run in fifty ended in another state."}, "notes": ["The moments are spins alone, and a site's is that within a sphere whose radius is about 0.4 of its atom's shortest bond.", "A label such as Mn2 counts that element's sites, in the structure's order.", "In our tests on oxides, the gap in r²SCAN with a U missed measured ones by 0.5 eV on average, and was about as often too wide as too narrow."], "caution": "Some of these results are doubtful; see the notes after them.", "structure": {"cell": {"a": 5.432, "b": 5.53, "c": 9.45, "alpha": 74.76, "beta": 73.45, "gamma": 60.73}, "sites": [["Sr", "1a", 0, 0, 0], ["Sr", "1a", 0.2491, 0.2543, 0.2511], ["Sr", "1a", 0.7498, 0.7519, 0.7455], ["La", "1a", 0.4994, 0.5058, 0.4966], ["Mn", "1a", 0.1235, 0.1271, 0.6229], ["Mn", "1a", 0.8724, 0.8827, 0.3745], ["Ti", "1a", 0.3743, 0.3755, 0.871], ["Ti", "1a", 0.6243, 0.6287, 0.1221], ["O", "1a", 0.014, 0.5139, 0.014], ["O", "1a", 0.0572, 0.9756, 0.4846], ["O", "1a", 0.2043, 0.2622, 0.7608], ["O", "1a", 0.2313, 0.7418, 0.2407], ["O", "1a", 0.2707, 0.7248, 0.7478], ["O", "1a", 0.5017, 0.9928, 0.9986], ["O", "1a", 0.5138, 0.0403, 0.5105], ["O", "1a", 0.5438, 0.477, 0.9903], ["O", "1a", 0.7013, 0.7793, 0.2677], ["O", "1a", 0.7381, 0.23, 0.7297], ["O", "1a", 0.749, 0.2656, 0.2568], ["O", "1a", 0.9784, 0.5251, 0.4941]], "relaxed_in": "r²SCAN+U (U = 1.7 eV on Mn and 1.4 eV on Ti)", "starting_structure": "a calculated one from the Materials Project"}, "values": {"magnetic_order": "antiferromagnetic", "kind_of_order_is_decided_in_this_method": true, "net_moment_μB_per_formula_unit": 0.0, "site_moments_μB": {"Mn2": [2.77, -2.77], "Mn1": [3.17, -3.17], "O5": [0.04, -0.04]}, "list_of_orders_from_another_structure_or_filling": [{"order": "spins opposed in all of the Mn–Mn pairs at 3.82 Å, none at 3.99 Å, none at 6.72 Å and 1/3 at 6.74 Å", "energy_meV_per_magnetic_atom": -17.1}, {"order": "spins opposed in all of the Mn–Mn pairs at 3.82 Å, none at 3.99 Å, none at 6.72 Å and none at 6.74 Å", "energy_meV_per_magnetic_atom": -17.0}, {"order": "the ground state's order (spins opposed in half of the Mn–Mn pairs at 3.82 Å, none at 3.99 Å, all at 6.72 Å and 2/3 at 6.74 Å)", "energy_meV_per_magnetic_atom": -12.3}, {"order": "spins opposed in none of the Mn–Mn pairs at 3.82 Å, none at 3.99 Å, none at 6.72 Å and 1/3 at 6.74 Å", "energy_meV_per_magnetic_atom": -0.1}, {"order": "parallel spins", "energy_meV_per_magnetic_atom": 0}, {"order": "spins opposed in all of the Mn–Mn pairs at 3.82 Å, all at 3.99 Å, all at 6.72 Å and all at 6.74 Å", "energy_meV_per_magnetic_atom": 78}]}, "ground_state": {"method": "r²SCAN+U", "program": "dft", "energy_above_hull_meV_per_atom": 10}, "notes_on_the_results": {"notes": ["By their coarse meshes of k-points, the list's energies can be several meV off.", "The runs in the list of orders had another structure, spin state or filling of the orbitals than the ground state, so their energies don't measure the coupling of its spins.", "The crystal's relaxation began in space group Cm with 20 atoms in the primitive cell, and didn't keep that symmetry.", "Spins are opposed in all of the Mn1–Mn2 pairs at 3.81 Å and in none at 3.84 Å. The spins form (111) layers 1.2 to 3.5 Å apart, two up and two down. The pairs that O bridges at over 140° are Mn–O–Mn at 3.81 Å (163°), all opposed; and Mn–O–Mn at 3.84 Å (162°) and 3.99 Å (176°), all parallel.", "This is the lowest state found from 21 collinear starts. The list's distances and energies, per Mn, are from rougher runs with fewer k-points, on one structure from earlier in the search, far from the final one. With the two compared states relaxed and with the full k-points, this state lies 5.0 meV per Mn below parallel spins. The order that is lowest in the list ends 21 meV per Mn above this one. It seems to lack the change of structure that this one has. So that difference may be no coupling of the spins, and the pattern of the opposed spins is in doubt. The list leaves out further states, from +80 up.", "Parallel spins gain 21 meV per Mn by a distortion that changes the crystal's symmetry, to which an opposed order led, and the comparison allows for that.", "The electrons with a U may settle in several states, and this is the lowest that a search found in this cell."]}}